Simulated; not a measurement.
{"formula": "WN2", "space_group": "Fd-3m", "property": "refractive index and optical absorption", "method": {"name": "r²SCAN by independent particles, moved to HSE06's gap, without excitons, local fields, phonons or spin–orbit coupling", "program": "dft", "known_error": "In our tests on 54 crystals with direct gaps over 1.2 eV, it missed the refractive index measured below the gap by 3% on average, while Abbe numbers were about a quarter too high, and absorption near the edge was often only half the measured."}, "notes": ["The onsets share the error of HSE06's gap. In our tests on 150 semiconductors to which it gave 1 to 4 eV, HSE06 missed the measured gap by 0.3 eV on average, and was up to about 1 eV too narrow in ionic ones."], "caution": "Some of these results are doubtful; see the notes after them.", "values": {"refractive_index_at_long_wavelengths": 2.77, "electronic_permittivity": 7.67, "refractive_index_at_589_nm": 3.49, "abbe_number": null, "onset_of_direct_absorption_at_1_per_μm_eV": 1.41, "onset_above_band_gap_eV": 0.01, "onset_of_direct_absorption_at_10_per_μm_eV": 1.84, "direct_absorption_at_589_nm_per_μm": 15, "efficiency_of_an_ideal_solar_cell_0.5_μm_thick_by_direct_absorption_percent": 32.8}, "structure": {"origin_choice": 2, "cell": {"a": 8.504}, "sites": [["W", "8a", 0.125, 0.125, 0.125], ["N", "16c", 0, 0, 0]], "relaxed_in": "r²SCAN", "starting_structure": "a calculated one from the Materials Project"}, "ground_state": {"method": "r²SCAN", "program": "dft", "energy_above_hull_meV_per_atom": 166, "magnetic_order": "none"}, "notes_on_the_results": {"notes": ["Every transition is moved up by 0.44 eV, which makes the least direct gap 1.40 eV, as in HSE06. That is also its band gap.", "The transition across r²SCAN's least direct gap, at Γ, is allowed: its Kane energy 2|p|²/m is 4.38 eV, as a mean over polarisations. Several states lie at each end, and the Kane energy is summed over those at one end.", "Up to 8 eV, the mean ε₂, smoothed, has a peak of 11 at 3.3 eV.", "Light of 589 nm lies above the direct gap, so the index there is the real part of a complex one, which we haven't tested and which can change fast with the wavelength. The mean index doesn't rise from 656 nm to 486, where it is 3.36 and 3.17, so it has no Abbe number.", "Sunlight (AM1.5G) offers 32.9 mA/cm² above the band gap of 1.40 eV, of which a film 500 nm thick on a mirror, with no reflection at its front, absorbs 32.3. With only the radiative loss of a perfect absorber with that gap, a film's efficiency would be 32.8%.", "Spin–orbit coupling, which is left out, narrows the least direct gap by 0.06 eV, and may move the onsets by as much.", "The remaining notes are on the crystal's structure and ground state.", "The crystal's relaxation moved far from the starting structure.", "The crystal's relaxation began in space group I-42d with 6 atoms in the primitive cell, and ended within 0.03 Å of the higher symmetry of space group Fd-3m.", "Another structure of this formula, one from the Materials Project in space group P6_3/mmc, lies 59 meV per atom below the crystal.", "At its size, the gap in r²SCAN is typically 20 to 40% too narrow, by our tests, and can be under half the real one."]}, "run_times": {"this_property": ["HSE06 single point with band energies (6 atoms, 5×5×5 k-mesh, bands at 1 k-point): 19 s on 16 vCPUs (AMD EPYC).", "HSE06 single point (6 atoms, 5×5×5 k-mesh): 19 s on 16 vCPUs (AMD EPYC).", "r²SCAN single point with independent-particle optics, 2 runs (6 atoms, 192 k-points): 6 s (1 k-point for the optics, 20 empty bands) and 2.4 min (39 empty bands) on 4 vCPUs.", "Together these used 20 vCPU-minutes."]}}